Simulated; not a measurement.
{"formula": "BiGa2AlO6", "space_group": "C2/c", "property": "infrared spectrum", "method": {"name": "r²SCAN, from the harmonic vibrations at Γ and the Born charges", "program": "dft", "known_error": "In our tests of r²SCAN on 200 measured infrared and Raman lines of 41 crystals, half of the frequencies were within 1.6% and nine in ten within 7%, soft ones worst, but no intensity was compared with a measurement."}, "notes": ["By symmetry, the optical modes are 14Ag + 16Bg, seen in Raman spectra alone; and 13Au + 14Bu, seen in infrared spectra alone.", "Only a few kinds of bond are examined in naming a mode's motion, so it may also stretch others.", "The lines are at their harmonic, transverse frequencies, and a negative one is imaginary. Stability away from Γ wasn't calculated. Intensities are areas, averaged over directions and for a mole of the formula as it's written. A relative one has the largest as 100, and is null where symmetry forbids the line. Brackets give the direction of the field that is absorbed. Only the main shares of the kinetic energy are given.", "The values leave out spin–orbit coupling.", "The remaining notes are on the crystal's structure and ground state.", "With spin–orbit coupling a gap in r²SCAN is usually too narrow, so it needn't be nearer the real one than the gap without."], "caution": "Some of these results are doubtful; see the notes after them.", "structure": {"cell": {"a": 11.132, "b": 8.834, "c": 6.272, "beta": 118.82}, "sites": [["Bi", "4e", 0, 0.2172, 0.25], ["Ga", "8f", 0.2034, 0.4414, 0.1716], ["Al", "4e", 0, 0.8258, 0.25], ["O", "8f", 0.0979, 0.2777, 0.0137], ["O", "8f", 0.112, 0.0778, 0.6749], ["O", "8f", 0.1553, 0.417, 0.4237]], "relaxed_in": "r²SCAN", "starting_structure": "a calculated one from the Alexandria database"}, "values": {"infrared_active_lines": 27, "strongest_line_cm-1": 833, "its_intensity_km_per_mol": 928, "total_intensity_km_per_mol": 7377, "highest_polar_longitudinal_frequency_cm-1": 937, "lines": [{"frequency_cm-1": -22, "symmetry": "Bg", "relative_intensity": null, "raman_active": true, "kinetic_energy": "O 54%, Ga 34%"}, {"frequency_cm-1": 49, "symmetry": "Bg", "relative_intensity": null, "raman_active": true, "kinetic_energy": "Bi 87%"}, {"frequency_cm-1": 68, "symmetry": "Bu (⊥ b)", "relative_intensity": 18, "raman_active": false, "kinetic_energy": "O 39%, Bi 35%, Ga 25%"}, {"frequency_cm-1": 68, "symmetry": "Au (∥ b)", "relative_intensity": 30, "raman_active": false, "kinetic_energy": "Bi 43%, O 35%, Ga 16%"}, {"frequency_cm-1": 75, "symmetry": "Ag", "relative_intensity": null, "raman_active": true, "kinetic_energy": "Bi 79%, Ga 16%"}, {"frequency_cm-1": 88, "symmetry": "Bg", "relative_intensity": null, "raman_active": true, "kinetic_energy": "O 73%, Ga 16%"}, {"frequency_cm-1": 100, "symmetry": "Bg", "relative_intensity": null, "raman_active": true, "kinetic_energy": "Bi 75%, O 20%"}, {"frequency_cm-1": 103, "symmetry": "Ag", "relative_intensity": null, "raman_active": true, "kinetic_energy": "Ga 58%, O 24%"}, {"frequency_cm-1": 106, "symmetry": "Bu (⊥ b)", "relative_intensity": 7, "raman_active": false, "kinetic_energy": "O 45%, Bi 35%"}, {"frequency_cm-1": 141, "symmetry": "Bu (⊥ b)", "relative_intensity": 12, "raman_active": false, "kinetic_energy": "O 59%, Bi 26%, Ga 15%"}, {"frequency_cm-1": 149, "symmetry": "Ag", "relative_intensity": null, "raman_active": true, "kinetic_energy": "O 52%, Ga 41%"}, {"frequency_cm-1": 156, "symmetry": "Bg", "relative_intensity": null, "raman_active": true, "kinetic_energy": "O 58%, Ga 27%"}, {"frequency_cm-1": 168, "symmetry": "Ag", "relative_intensity": null, "raman_active": true, "kinetic_energy": "Ga 53%, O 36%"}, {"frequency_cm-1": 173, "symmetry": "Au (∥ b)", "relative_intensity": 6, "raman_active": false, "kinetic_energy": "O 66%, Ga 28%"}, {"frequency_cm-1": 181, "symmetry": "Bu (⊥ b)", "relative_intensity": 43, "raman_active": false, "kinetic_energy": "O 56%, Ga 41%"}, {"frequency_cm-1": 197, "symmetry": "Au (∥ b)", "relative_intensity": 2, "raman_active": false, "kinetic_energy": "Ga 51%, O 45%"}, {"frequency_cm-1": 209, "symmetry": "Bg", "relative_intensity": null, "raman_active": true, "kinetic_energy": "O 50%, Ga 45%"}, {"frequency_cm-1": 218, "symmetry": "Bu (⊥ b)", "relative_intensity": 12, "raman_active": false, "kinetic_energy": "O 47%, Ga 45%"}, {"frequency_cm-1": 222, "symmetry": "Ag", "relative_intensity": null, "raman_active": true, "kinetic_energy": "O 65%, Ga 29%"}, {"frequency_cm-1": 223, "symmetry": "Bu (⊥ b)", "relative_intensity": 14, "raman_active": false, "kinetic_energy": "O 59%, Ga 37%"}, {"frequency_cm-1": 227, "symmetry": "Bg", "relative_intensity": null, "raman_active": true, "kinetic_energy": "Ga 63%, O 26%"}, {"frequency_cm-1": 241, "symmetry": "Au (∥ b)", "relative_intensity": 37, "raman_active": false, "kinetic_energy": "O 55%, Ga 42%"}, {"frequency_cm-1": 248, "symmetry": "Ag", "relative_intensity": null, "raman_active": true, "kinetic_energy": "O 57%, Ga 42%"}, {"frequency_cm-1": 255, "symmetry": "Au (∥ b)", "relative_intensity": 0, "raman_active": false, "kinetic_energy": "O 82%"}, {"frequency_cm-1": 277, "symmetry": "Bg", "relative_intensity": null, "raman_active": true, "kinetic_energy": "O 74%"}, {"frequency_cm-1": 284, "symmetry": "Bu (⊥ b)", "relative_intensity": 39, "raman_active": false, "kinetic_energy": "O 75%"}, {"frequency_cm-1": 292, "symmetry": "Ag", "relative_intensity": null, "raman_active": true, "kinetic_energy": "O 79%"}, {"frequency_cm-1": 304, "symmetry": "Au (∥ b)", "relative_intensity": 14, "raman_active": false, "kinetic_energy": "Ga 47%, O 46%"}, {"frequency_cm-1": 328, "symmetry": "Bg", "relative_intensity": null, "raman_active": true, "kinetic_energy": "O 50%, Ga 43%"}, {"frequency_cm-1": 338, "symmetry": "Ag", "relative_intensity": null, "raman_active": true, "kinetic_energy": "O 83%"}, {"frequency_cm-1": 354, "symmetry": "Au (∥ b)", "relative_intensity": 21, "raman_active": false, "kinetic_energy": "Ga 40%, O 39%, Al 19%"}, {"frequency_cm-1": 377, "symmetry": "Bu (⊥ b)", "relative_intensity": 57, "raman_active": false, "kinetic_energy": "O 89%"}, {"frequency_cm-1": 414, "symmetry": "Bu (⊥ b)", "relative_intensity": 60, "raman_active": false, "kinetic_energy": "O 88%", "motion": "stretches Ga–O"}, {"frequency_cm-1": 418, "symmetry": "Bg", "relative_intensity": null, "raman_active": true, "kinetic_energy": "O 77%"}, {"frequency_cm-1": 421, "symmetry": "Ag", "relative_intensity": null, "raman_active": true, "kinetic_energy": "O 92%"}, {"frequency_cm-1": 448, "symmetry": "Bg", "relative_intensity": null, "raman_active": true, "kinetic_energy": "Al 51%, O 34%"}, {"frequency_cm-1": 463, "symmetry": "Au (∥ b)", "relative_intensity": 3, "raman_active": false, "kinetic_energy": "O 62%, Al 30%"}, {"frequency_cm-1": 472, "symmetry": "Bg", "relative_intensity": null, "raman_active": true, "kinetic_energy": "O 82%"}, {"frequency_cm-1": 473, "symmetry": "Au (∥ b)", "relative_intensity": 0, "raman_active": false, "kinetic_energy": "O 88%"}, {"frequency_cm-1": 479, "symmetry": "Ag", "relative_intensity": null, "raman_active": true, "kinetic_energy": "O 78%"}, {"frequency_cm-1": 490, "symmetry": "Bu (⊥ b)", "relative_intensity": 18, "raman_active": false, "kinetic_energy": "Al 49%, Ga 30%, O 20%"}, {"frequency_cm-1": 508, "symmetry": "Au (∥ b)", "relative_intensity": 12, "raman_active": false, "kinetic_energy": "O 90%"}, {"frequency_cm-1": 532, "symmetry": "Bu (⊥ b)", "relative_intensity": 73, "raman_active": false, "kinetic_energy": "Al 52%, O 38%"}, {"frequency_cm-1": 538, "symmetry": "Ag", "relative_intensity": null, "raman_active": true, "kinetic_energy": "O 60%, Al 26%"}, {"frequency_cm-1": 594, "symmetry": "Bg", "relative_intensity": null, "raman_active": true, "kinetic_energy": "O 44%, Al 41%"}, {"frequency_cm-1": 636, "symmetry": "Bg", "relative_intensity": null, "raman_active": true, "kinetic_energy": "O 92%", "motion": "stretches Ga–O"}, {"frequency_cm-1": 637, "symmetry": "Au (∥ b)", "relative_intensity": 80, "raman_active": false, "kinetic_energy": "O 92%", "motion": "stretches Ga–O"}, {"frequency_cm-1": 650, "symmetry": "Bu (⊥ b)", "relative_intensity": 61, "raman_active": false, "kinetic_energy": "O 91%", "motion": "stretches Ga–O"}, {"frequency_cm-1": 655, "symmetry": "Ag", "relative_intensity": null, "raman_active": true, "kinetic_energy": "O 91%", "motion": "stretches Ga–O"}, {"frequency_cm-1": 809, "symmetry": "Ag", "relative_intensity": null, "raman_active": true, "kinetic_energy": "O 84%", "motion": "stretches Ga–O and Al–O"}, {"frequency_cm-1": 829, "symmetry": "Au (∥ b)", "relative_intensity": 9, "raman_active": false, "kinetic_energy": "O 88%", "motion": "stretches Ga–O and Al–O"}, {"frequency_cm-1": 833, "symmetry": "Bu (⊥ b)", "relative_intensity": 100, "raman_active": false, "kinetic_energy": "O 74%, Al 24%", "motion": "stretches Al–O and Ga–O"}, {"frequency_cm-1": 843, "symmetry": "Bg", "relative_intensity": null, "raman_active": true, "kinetic_energy": "O 75%, Al 23%", "motion": "stretches Al–O and Ga–O"}, {"frequency_cm-1": 877, "symmetry": "Ag", "relative_intensity": null, "raman_active": true, "kinetic_energy": "O 95%", "motion": "stretches Ga–O and Al–O"}, {"frequency_cm-1": 881, "symmetry": "Au (∥ b)", "relative_intensity": 26, "raman_active": false, "kinetic_energy": "O 92%", "motion": "stretches Ga–O and Al–O"}, {"frequency_cm-1": 892, "symmetry": "Bg", "relative_intensity": null, "raman_active": true, "kinetic_energy": "O 80%, Al 19%", "motion": "stretches Al–O and Ga–O"}, {"frequency_cm-1": 907, "symmetry": "Bu (⊥ b)", "relative_intensity": 42, "raman_active": false, "kinetic_energy": "O 79%, Al 20%", "motion": "stretches Al–O and Ga–O"}]}, "ground_state": {"method": "r²SCAN", "program": "dft", "energy_above_hull_meV_per_atom": 117, "magnetic_order": "none"}, "notes_on_the_results": {"notes": ["The Born charges, as means over directions and each element's atoms, are 4.42 for Bi, 2.88 for Ga, 2.68 for Al and −2.14 for O. A line's dipole needn't follow from the mean Born charges, since their principal values run from 2.08 to 3.40 for Ga, from 2.25 to 3.34 for Al and from −3.13 to −1.09 for O.", "The lowest vibration at Γ, at 22i cm⁻¹, is too near zero to tell whether the crystal would distort.", "The remaining notes are on the crystal's structure and ground state.", "Without spin–orbit coupling, a wide gap in r²SCAN of an oxide of Bi is typically within about 10% of the measured edge of absorption."]}, "run_times": {"this_property": ["r²SCAN DFPT Γ-point phonons, permittivity and Born charges with their ground state (20 atoms, 36 k-points, further k-points of its own for the field's response): 74 s on 16 vCPUs (Intel Xeon)."]}}